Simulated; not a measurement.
{"formula": "Mn3N4", "space_group": "Pnma", "property": "electric field gradients and quadrupole couplings", "method": {"name": "r²SCAN", "program": "dft", "known_error": "In our tests on 74 crystals, none a known magnet or with a U, 83 quadrupole couplings lay typically 10% from the measured ones, but small ones can be far off, and in four salts with nearly degenerate d orbitals Fe's Mössbauer splittings were mostly 1.6 to 3 times too large."}, "notes": ["The gradients are for atoms at rest. Vzz is the tensor's principal value of largest size. A coupling is the size of eQVzz/h, for the isotope's tabulated quadrupole moment Q (Stone, IAEA, INDC(NDS)-0833, 2021). A site's number counts its element's sites in the structure's order.", "The gradients are those of the magnetic state, whose order, uneven filling of the orbitals or slight distortion can give a site a gradient or an asymmetry that the structure's symmetry forbids. Where it makes a site's atoms differ, the largest is given. An NQR line leaves out the hyperfine field of that order, which would split it.", "The remaining notes are on the crystal's structure and ground state.", "r²SCAN can give a metal moments that are too large, or that the real one lacks, and can choose the wrong order."], "caution": "Some of these results are doubtful; see the notes after them.", "values": {"sites": {"Mn1": {"Vzz_1e21_V_per_m2": 2.95, "asymmetry": 0.82, "Vzz_axis": "at 88° to its shortest bond (to N)", "isotope": "55Mn", "quadrupole_coupling_size_MHz": 23.6, "highest_NQR_line_MHz": 6.42}, "Mn2": {"Vzz_1e21_V_per_m2": -8.78, "asymmetry": 0.15, "Vzz_axis": "along c (towards a neighbouring N)", "isotope": "55Mn", "quadrupole_coupling_size_MHz": 70.1, "highest_NQR_line_MHz": 20.9}, "Mn3": {"Vzz_1e21_V_per_m2": 1.75, "asymmetry": 0.72, "Vzz_axis": "at 85° to its shortest bond (to N)", "isotope": "55Mn", "quadrupole_coupling_size_MHz": 13.9, "highest_NQR_line_MHz": 3.86}, "N1": {"Vzz_1e21_V_per_m2": 0.82, "asymmetry": 0.4, "isotope": "14N", "quadrupole_coupling_size_MHz": 0.406, "highest_NQR_line_MHz": 0.345}, "N2": {"Vzz_1e21_V_per_m2": 1.03, "asymmetry": 0.81, "isotope": "14N", "quadrupole_coupling_size_MHz": 0.51, "highest_NQR_line_MHz": 0.486}, "N3": {"Vzz_1e21_V_per_m2": -1.07, "asymmetry": 0.42, "isotope": "14N", "quadrupole_coupling_size_MHz": 0.528, "highest_NQR_line_MHz": 0.451}}}, "structure": {"cell": {"a": 9.836, "b": 5.701, "c": 4.769}, "sites": [["Mn", "4a", 0, 0, 0], ["Mn", "4c", 0.0929, 0.25, 0.4203], ["Mn", "4c", 0.2629, 0.25, 0.9928], ["N", "4c", 0.0884, 0.25, 0.7992], ["N", "4c", 0.4292, 0.25, 0.243], ["N", "8d", 0.1675, 0.0066, 0.2381]], "relaxed_in": "r²SCAN", "starting_structure": "a calculated one from the Materials Project"}, "ground_state": {"method": "r²SCAN", "program": "dft", "energy_above_hull_meV_per_atom": 185, "magnetic_order": "antiferromagnetic"}, "notes_on_the_results": {"notes": ["By Löwdin's projections, Mn1's d orbitals hold 5.31 electrons, and dxy + dx²−y² − (dxz + dyz)/2 − dz² is +0.03, with z along the axis of Vzz; Mn2's d orbitals hold 5.39 electrons, and dxy + dx²−y² − (dxz + dyz)/2 − dz² is −0.06, with z along the axis of Vzz; Mn3's d orbitals hold 5.21 electrons, and dxy + dx²−y² − (dxz + dyz)/2 − dz² is +0.02, with z along the axis of Vzz. These counts move charge from anions to cations, so they compare only between sites with like neighbours, and to about 0.03 electron. A positive imbalance makes Vzz more positive, but uneven p orbitals, which aren't counted, often outweigh it.", "At N1, N2 and N3, a coarser mesh of k-points may change the gradient by up to a quarter, or by 0.04 × 10²¹ V/m² where it is small.", "Where the asymmetry is near 1, Vzz's sign and axis say little."]}, "run_times": {"this_property": ["r²SCAN single point with electric field gradients, 2 runs (28 atoms, spin-polarised): 58 s (180 k-points) and 1.8 min (392 k-points) on 16 vCPUs (AMD EPYC).", "r²SCAN single point (28 atoms, 336 k-points, spin-polarised): 2.2 min on 16 vCPUs (AMD EPYC).", "Together these used 79 vCPU-minutes."]}}